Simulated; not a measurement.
{"material": "amorphous SiO₂/largely crystalline HfO₂ with an oxide layer of 50% Ca and 50% Ga", "family": "dipole layers between amorphous silica and largely crystalline hafnia", "design": {"dopant": "Ca", "codopant": "Ga", "share": 50}, "added_cations_1e14_per_cm2": {"Ca": 3.63, "Ga": 3.63}, "method": "Learned potentials made this structure. NEP89 quenched the two films, and PET-MAD relaxed them, and then, with every mass set to 25 u, melted the middle of the stack at 5000 K, held it at 3200 K for 4.5 ps, cooled it to 1400 K in 9 ps and then to 100 K, and relaxed it. r²SCAN at 500 eV (PAW, Γ point, dipole correction) then relaxed it for up to 12 steps, towards 0.12 eV/Å. Atoms tagged 0 stayed where the potentials put them, and those tagged 2 moved as one body. The undoped stacks' and crystalline oxides' values were calculated beforehand in the DFT code, with the same PAW files. A threshold shift is the vacuum step of a blank, which is the same stack with a layer of HfO₂, less this stack's.", "check_against_measurements": "This method missed its check: for six elements, differences between mean shifts were 0.32 V off, where 0.25 was allowed and predicting no change gives 0.44. That supports a large change's direction, and not its size. The other quantities are unchecked. No measured shift was compared for Ca. No measured shift was compared for Ga.", "limits": "There is no silicon channel, gate metal or fixed charge, and the layer was put at the interface by hand. The potentials have no explicit long-range electrostatics. PET-MAD's energies favour large dipoles more than r²SCAN's do, so it probably exaggerates differences between layers. The slab's free faces can set its gap. The melt's height is fixed by an assumed volume for each oxide, which the added thickness mostly repeats.", "note": "This is one small glass. Its step scatters from glass to glass by 0.6 to 1.2 V, depending on the layer, so only the mean of many is a prediction. A state's shares are as the DFT code divides it among the atoms, and another division would give other shares.", "zero_of_the_shifts": "The blank only adds HfO₂ to HfO₂, which should shift nothing, yet its vacuum step lies 0.26 ± 0.05 V from that of the stack with no layer, for an unknown cause. So the zero of these shifts is unsure by about that much, and those from the blank were mostly more negative than the measured ones.", "threshold_shift_of_all_cells_V": {"mean": -0.454, "standard_error": 0.081, "cells": 127, "mean_from_the_stack_with_no_layer": -0.193}, "r2SCAN": {"vacuum_step_hafnia_less_silica_eV": 0.86, "slab_gap_eV": 3.219, "highest_filled_state_shares": {"O": 0.96, "Si": 0.0, "Hf": 0.04, "Ga": 0.0, "Ca": 0.0}, "lowest_empty_state_shares": {"O": 0.64, "Si": 0.33, "Hf": 0.0, "Ga": 0.01, "Ca": 0.01}, "threshold_shift_V": -2.419, "largest_force_left_eV_per_angstrom": 0.8, "dopants": {"Ca": {"effective_coordination_number": 4.75, "oxygen_bond_angstrom": 2.328, "share_of_its_oxygens_on_Si": 0.68, "share_of_its_oxygens_on_Hf": 0.47}, "Ga": {"effective_coordination_number": 4.12, "oxygen_bond_angstrom": 1.848, "share_of_its_oxygens_on_Si": 0.35, "share_of_its_oxygens_on_Hf": 0.71}}, "Si_O_Si_bridges": 42, "oxygens_on_one_Si": 12, "O_O_bonds": 0}, "structure_from_the_learned_potentials": {"cell_angstrom": [10.5, 10.5, 29.0], "elements": "O O Si O O O O Si Si O O Si O O O Si O O Si Si Si O O Si O O O Si O O Si Si O O O O O Si Si O O O Si Si O O Si O O Si O O O O O O O O O Si O Si Si O O O O Si Si O O Si O Hf O Hf O Hf Hf O O Hf Hf O O O O Hf O O O O O O O Hf O Hf O Hf O Hf O O Hf O O Hf O O O Hf O Hf O O O O O Hf O O O Hf O O O O Hf Hf O Hf Hf Hf O O O Hf O O O O O Hf O Ga O Ca O O O Ga Ga O O Ca Ca O Ca O Ga O", "tags": "011101000101001110010010000011001100010010101110111010100001101011110111112211121121222211222112111112122111222222221111121112121221121222211222111111111111111111", "positions_angstrom": [[2.293, 9.936, 7.466], [7.423, 1.029, 10.566], [5.432, 6.878, 12.608], [2.762, 5.172, 11.174], [10.026, 10.475, 7.671], [9.52, 5.939, 12.307], [7.614, 9.796, 6.362], [3.198, 8.731, 6.872], [0.568, 2.601, 8.939], [3.661, 1.203, 12.812], [9.346, 1.275, 5.574], [1.307, 1.116, 16.479], [1.461, 1.271, 8.947], [9.196, 4.045, 5.706], [2.507, 2.27, 16.478], [6.794, 5.714, 9.965], [2.963, 9.911, 19.872], [6.15, 9.936, 8.518], [1.002, 10.329, 8.366], [7.149, 2.662, 10.945], [3.392, 6.002, 7.748], [3.493, 7.612, 8.025], [9.889, 7.609, 14.257], [0.441, 7.893, 6.072], [5.853, 1.203, 6.556], [0.282, 7.858, 7.713], [1.754, 5.787, 7.814], [6.083, 5.442, 7.014], [8.143, 6.58, 10.177], [4.844, 0.399, 10.662], [0.398, 6.431, 8.524], [9.341, 2.633, 6.495], [7.118, 4.097, 10.134], [3.598, 2.752, 10.532], [2.081, 8.043, 5.8], [0.166, 2.857, 7.397], [4.703, 9.292, 6.39], [2.971, 4.132, 9.975], [6.062, 10.117, 6.902], [10.09, 9.16, 5.49], [0.2, 2.722, 12.902], [6.029, 2.026, 9.017], [2.879, 5.502, 12.775], [9.2, 10.286, 6.266], [0.865, 9.537, 9.85], [1.503, 3.805, 9.421], [0.218, 9.587, 11.358], [9.614, 5.577, 7.928], [9.994, 0.512, 11.648], [4.383, 1.744, 11.513], [9.938, 2.571, 10.1], [6.267, 6.156, 8.456], [3.562, 4.253, 13.52], [4.55, 5.86, 6.547], [1.185, 9.316, 12.657], [10.116, 6.56, 5.56], [7.469, 5.895, 6.24], [5.995, 3.833, 7.017], [8.076, 2.392, 7.475], [6.13, 0.535, 9.694], [5.993, 5.997, 13.867], [9.087, 5.544, 6.351], [9.822, 2.103, 11.655], [3.85, 4.76, 8.718], [9.511, 8.462, 11.409], [5.821, 8.425, 12.702], [5.787, 6.122, 11.176], [9.475, 6.886, 11.011], [6.465, 2.39, 7.5], [8.368, 2.791, 12.037], [0.296, 6.58, 10.099], [10.36, 6.163, 13.72], [6.457, 4.591, 19.727], [9.828, 3.032, 18.284], [4.72, 0.531, 21.5], [8.212, 1.792, 23.079], [6.254, 4.422, 16.056], [1.178, 5.77, 19.259], [5.363, 6.248, 15.963], [6.458, 2.944, 23.508], [8.046, 2.483, 14.78], [6.654, 8.61, 18.186], [9.958, 4.378, 21.977], [0.896, 6.588, 17.394], [4.719, 5.78, 21.495], [9.965, 0.502, 23.453], [1.208, 0.536, 21.496], [4.714, 7.04, 23.076], [9.905, 4.953, 14.7], [3.559, 9.053, 15.398], [9.967, 8.193, 23.506], [8.215, 8.508, 21.693], [4.717, 8.507, 21.688], [6.294, 9.824, 19.824], [0.871, 8.622, 16.134], [4.713, 1.793, 23.079], [5.066, 2.222, 18.299], [4.646, 6.137, 19.371], [8.094, 7.058, 17.58], [6.526, 3.579, 17.884], [6.341, 8.098, 15.775], [1.209, 1.793, 23.078], [9.973, 7.288, 19.364], [1.209, 3.26, 21.686], [1.211, 7.044, 23.073], [5.141, 9.977, 17.64], [3.782, 6.887, 12.75], [8.235, 0.816, 16.053], [6.468, 0.502, 23.451], [4.712, 3.254, 21.684], [2.961, 5.751, 23.438], [9.965, 9.63, 21.98], [8.208, 5.786, 21.496], [2.96, 4.374, 21.974], [8.209, 3.259, 21.688], [1.203, 5.784, 21.493], [8.449, 9.607, 17.417], [2.997, 4.703, 19.84], [6.535, 7.153, 19.636], [9.84, 7.998, 17.468], [2.828, 7.08, 18.916], [2.962, 8.19, 23.504], [8.37, 4.509, 17.976], [4.623, 0.474, 19.354], [9.942, 4.633, 19.871], [6.462, 5.751, 23.452], [10.362, 1.639, 19.467], [6.462, 8.192, 23.51], [2.61, 7.718, 16.871], [6.468, 9.626, 21.982], [8.22, 0.535, 21.498], [3.16, 3.317, 18.174], [8.239, 5.949, 19.384], [6.46, 4.377, 21.979], [6.485, 0.289, 15.228], [9.96, 2.944, 23.506], [2.962, 0.501, 23.447], [8.214, 7.04, 23.08], [2.961, 2.942, 23.504], [4.599, 4.799, 17.834], [1.195, 4.003, 18.115], [1.214, 8.51, 21.682], [9.958, 5.752, 23.448], [2.965, 9.626, 21.979], [10.33, 1.932, 16.504], [5.207, 9.64, 15.831], [3.41, 6.319, 15.772], [3.518, 9.32, 13.113], [2.938, 1.916, 19.525], [1.431, 0.133, 17.75], [4.989, 7.354, 17.69], [9.482, 3.302, 14.218], [1.495, 0.752, 19.558], [9.237, 10.203, 14.7], [1.437, 5.981, 13.357], [6.034, 3.612, 14.023], [2.295, 2.454, 14.06], [7.903, 2.063, 17.674], [7.708, 8.673, 14.001], [5.784, 2.587, 11.875], [0.39, 9.411, 14.498], [1.407, 0.505, 14.968]]}, "structure_after_r2SCAN": {"cell_angstrom": [10.5, 10.5, 29.0], "elements": "O O Si O O O O Si Si O O Si O O O Si O O Si Si Si O O Si O O O Si O O Si Si O O O O O Si Si O O O Si Si O O Si O O Si O O O O O O O O O Si O Si Si O O O O Si Si O O Si O Hf O Hf O Hf Hf O O Hf Hf O O O O Hf O O O O O O O Hf O Hf O Hf O Hf O O Hf O O Hf O O O Hf O Hf O O O O O Hf O O O Hf O O O O Hf Hf O Hf Hf Hf O O O Hf O O O O O Hf O Ga O Ca O O O Ga Ga O O Ca Ca O Ca O Ga O", "tags": "011101000101001110010010000011001100010010101110111010100001101011110111112211121121222211222112111112122111222222221111121112121221121222211222111111111111111111", "positions_angstrom": [[2.293, 9.936, 7.466], [7.472, 0.991, 10.49], [5.524, 6.938, 12.409], [2.639, 5.391, 11.038], [10.026, 10.475, 7.671], [9.541, 5.967, 12.408], [7.614, 9.796, 6.362], [3.198, 8.731, 6.872], [0.568, 2.601, 8.939], [3.851, 1.297, 12.809], [9.346, 1.275, 5.574], [1.742, 1.358, 16.151], [1.461, 1.271, 8.947], [9.196, 4.045, 5.706], [2.921, 2.495, 16.12], [6.857, 5.682, 9.919], [3.259, 9.982, 19.457], [6.15, 9.936, 8.518], [1.002, 10.329, 8.366], [7.239, 2.65, 10.796], [3.392, 6.002, 7.748], [3.493, 7.612, 8.025], [9.691, 7.264, 14.672], [0.441, 7.893, 6.072], [5.853, 1.203, 6.556], [0.282, 7.858, 7.713], [1.754, 5.787, 7.814], [6.083, 5.442, 7.014], [8.172, 6.574, 10.237], [4.824, 0.466, 10.62], [0.398, 6.431, 8.524], [9.341, 2.633, 6.495], [7.255, 4.082, 9.971], [3.563, 2.87, 10.604], [2.081, 8.043, 5.8], [0.166, 2.857, 7.397], [4.703, 9.292, 6.39], [2.933, 4.221, 9.987], [6.062, 10.117, 6.902], [10.09, 9.16, 5.49], [0.356, 2.674, 12.795], [6.029, 2.026, 9.017], [2.882, 5.778, 12.63], [9.2, 10.286, 6.266], [0.857, 9.501, 9.804], [1.494, 3.813, 9.404], [0.24, 9.602, 11.318], [9.614, 5.577, 7.928], [9.994, 0.505, 11.571], [4.462, 1.858, 11.477], [9.928, 2.558, 10.069], [6.267, 6.156, 8.456], [3.596, 4.538, 13.288], [4.55, 5.86, 6.547], [1.316, 9.37, 12.519], [10.116, 6.56, 5.56], [7.469, 5.895, 6.24], [5.995, 3.833, 7.017], [8.076, 2.392, 7.475], [6.138, 0.525, 9.692], [6.157, 6.085, 13.636], [9.087, 5.544, 6.351], [9.861, 2.11, 11.651], [3.85, 4.76, 8.718], [9.567, 8.443, 11.485], [6.012, 8.459, 12.354], [5.773, 6.018, 11.055], [9.512, 6.861, 11.072], [6.465, 2.39, 7.5], [8.392, 2.802, 11.95], [0.289, 6.571, 10.1], [10.442, 6.083, 13.816], [6.769, 4.598, 19.351], [10.136, 3.1, 18.016], [4.995, 0.596, 21.111], [8.487, 1.858, 22.69], [6.555, 4.436, 15.71], [1.383, 5.866, 18.832], [5.625, 6.285, 15.727], [6.733, 3.009, 23.119], [8.371, 2.439, 14.61], [6.891, 8.646, 17.829], [10.234, 4.444, 21.588], [1.192, 6.61, 16.9], [4.995, 5.846, 21.106], [10.24, 0.568, 23.064], [1.484, 0.602, 21.107], [4.989, 7.106, 22.687], [10.404, 4.724, 14.666], [3.722, 9.198, 15.076], [10.243, 8.259, 23.117], [8.491, 8.574, 21.304], [4.992, 8.573, 21.299], [6.563, 9.886, 19.446], [1.087, 8.756, 15.767], [4.988, 1.858, 22.69], [5.344, 2.324, 17.968], [4.861, 6.271, 19.03], [8.104, 6.982, 17.169], [6.85, 3.601, 17.514], [6.508, 8.153, 15.437], [1.485, 1.859, 22.689], [10.153, 7.171, 18.757], [1.484, 3.326, 21.297], [1.487, 7.109, 22.684], [5.514, 10.151, 17.239], [3.876, 7.094, 12.523], [8.316, 0.736, 15.763], [6.744, 0.568, 23.062], [4.987, 3.32, 21.295], [3.237, 5.816, 23.049], [10.24, 9.696, 21.591], [8.483, 5.852, 21.107], [3.236, 4.439, 21.585], [8.485, 3.325, 21.299], [1.479, 5.849, 21.104], [8.68, 9.498, 16.956], [3.287, 4.807, 19.461], [6.748, 7.197, 19.297], [9.961, 7.779, 16.717], [3.003, 7.162, 18.576], [3.238, 8.256, 23.115], [8.687, 4.521, 17.567], [4.912, 0.558, 18.984], [10.198, 4.635, 19.502], [6.738, 5.816, 23.063], [10.633, 1.571, 19.033], [6.738, 8.258, 23.121], [2.852, 7.822, 16.535], [6.743, 9.692, 21.593], [8.495, 0.601, 21.108], [3.501, 3.439, 17.884], [8.449, 5.974, 18.989], [6.736, 4.443, 21.59], [6.699, 0.254, 14.764], [10.235, 3.01, 23.117], [3.238, 0.567, 23.058], [8.489, 7.106, 22.691], [3.236, 3.008, 23.115], [4.944, 4.951, 17.478], [1.482, 4.057, 17.792], [1.49, 8.576, 21.293], [10.234, 5.818, 23.059], [3.241, 9.692, 21.59], [10.757, 2.211, 16.086], [5.4, 9.682, 15.479], [3.695, 6.45, 15.443], [3.722, 9.46, 12.831], [3.222, 2.015, 19.19], [1.844, 0.331, 17.34], [5.12, 7.543, 17.377], [10.026, 3.003, 14.488], [1.812, 0.8, 19.188], [9.478, 10.256, 14.385], [1.478, 6.354, 13.265], [6.796, 3.767, 13.696], [2.56, 2.76, 13.816], [8.203, 2.036, 17.351], [7.875, 8.711, 13.701], [5.879, 2.671, 11.723], [0.732, 9.788, 14.323], [1.746, 0.774, 14.638]]}, "run_times": ["melt and quench of 2 cells with the learned potential PET-MAD, 64 runs (162 atoms): 1,924 to 5,153 s each on 4 vCPUs (AMD EPYC, Intel Xeon).", "r²SCAN relaxation, 127 runs (162 atoms): 104 to 951 s each on 16 vCPUs (AMD EPYC, Intel Xeon).", "HSE06 single point, 4 runs (162 atoms): 453 to 1,264 s each on 16 vCPUs (AMD EPYC, Intel Xeon)."]}